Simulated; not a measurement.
{"formula": "Ba2RuPtGa6", "space_group": "R-3m", "property": "Bader charges", "method": {"name": "r²SCAN, with Bader's analysis of the density", "program": "our DFT code", "known_error": "In our tests on over 100 crystals, our DFT code's and VASP's mean charges of an element differed by 0.01 e in the median, and by about 0.3 e at most, in perchlorates, where our DFT code's match a calculation with all the electrons."}, "notes": ["A Bader charge is not an oxidation state: in a salt it's usually smaller, and in an alloy it also counts how the atoms share the space.", "Our own script averages the atoms' charges, and gives any maximum of the density on a bond between two like atoms of a non-metal or metalloid to those atoms.", "Electrons between the atoms, as in an electride, count as an atom's unless the density has a maximum there.", "The values leave out spin–orbit coupling."], "structure": {"cell": {"a": 6.609, "c": 17.684}, "sites": [["Ba", "6c", 0, 0, 0.211], ["Ru", "3a", 0, 0, 0], ["Pt", "3b", 0, 0, 0.5], ["Ga", "18h", 0.1382, 0.8618, 0.6122]], "relaxed_in": "r²SCAN", "starting_structure": "a calculated one from the Alexandria database"}, "values": {"mean_charges_e": {"Ba": 1.21, "Ru": -0.95, "Pt": -1.42, "Ga": -0.01}, "mean_basin_volumes_Å3": {"Ba": 27.6, "Ru": 22.2, "Pt": 27.6, "Ga": 19.7}}, "ground_state": {"method": "r²SCAN", "program": "our DFT code", "energy_above_hull_meV_per_atom": 44, "magnetic_order": "none"}, "run_times": {"this_property": ["Our DFT code, r²SCAN single point with Bader charges (10 atoms, 432 k-points): 37 s on 4 vCPUs (AMD EPYC)."]}}